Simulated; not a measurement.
{"formula": "Sc2Pd5Ge", "space_group": "Pbam", "property": "plasma frequency and Fermi velocity", "method": {"name": "r²SCAN", "program": "The DFT code and BoltzTraP2 26.3.1", "known_error": "In our tests on 28 metals, its plasma frequencies missed the measured ones by 13% in the median and were mostly too high, most of all in the magnets Fe and FeSn, at 1.7 and 2.6 times the measured."}, "notes": ["BoltzTraP2 interpolated the bands from 2496 irreducible k-points. The sums over the Fermi surface are at 300 K, without spin–orbit coupling. The plasma frequency is Drude's, unscreened. All electrons are taken to have one mean free path λ, which isn't calculated. Correlations that make electrons heavier are left out."], "values": {"plasma_frequency_eV": 2.9, "rms_fermi_velocity_1e5_m_per_s": 2.99, "resistivity_times_mean_free_path_1e-16_ohm_m2": 18.7, "lowest_plasma_frequency_eV": 2.56, "highest_plasma_frequency_eV": 3.06, "resistivity_times_mean_free_path_along_best_axis_1e-16_ohm_m2": 16.8, "resistivity_times_mean_free_path_along_worst_axis_1e-16_ohm_m2": 23.4}, "structure": {"cell": {"a": 5.643, "b": 11.116, "c": 4.049}, "sites": [["Sc", "4g", 0.1903, 0.1391, 0], ["Pd", "2b", 0, 0, 0.5], ["Pd", "4g", 0.1915, 0.3915, 0], ["Pd", "4h", 0.0636, 0.7482, 0.5], ["Ge", "2d", 0, 0.5, 0.5]], "relaxed_in": "r²SCAN", "starting_structure": "a calculated one from the Alexandria database"}, "ground_state": {"method": "r²SCAN", "program": "dft", "energy_above_hull_meV_per_atom": 57, "magnetic_order": "none"}, "notes_on_the_results": {"notes": ["The plasma frequency is 3.06 eV along b, 3.06 along c and 2.56 along a, with a root mean square of 2.90. On their own k-mesh, these sums have 0.57 states per eV and atom at the Fermi level.", "The resistivity times λ is 16.8 × 10⁻¹⁶ Ω m² along c, 17.1 along b and 23.4 along a, with a harmonic mean of 18.7."]}, "run_times": {"this_property": ["r²SCAN single point with band energies, 12 runs (16 atoms, 180 k-points): from 11 s (bands at 150 k-points) to 61 s (bands at 320 k-points) on 16 vCPUs, summing to 7.2 min.", "BoltzTraP2, band interpolation and Boltzmann transport, 5 runs (16 atoms, 6 bands): from 2 s (64 irreducible k-points) to 35 s (2,496 irreducible k-points) on 4 vCPUs (AMD EPYC), summing to 48 s.", "Together these used 2.0 vCPU-hours."]}}